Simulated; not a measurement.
{"material": "amorphous SiO₂/largely crystalline HfO₂ with an oxide layer of 50% In and 50% Sn", "family": "dipole layers between amorphous silica and largely crystalline hafnia", "design": {"dopant": "Sn", "codopant": "In", "share": 50}, "added_cations_1e14_per_cm2": {"In": 3.63, "Sn": 3.63}, "method": "Learned potentials made this structure. NEP89 quenched the two films, and PET-MAD relaxed them, and then, with every mass set to 25 u, melted the middle of the stack at 5000 K, held it at 3200 K for 4.5 ps, cooled it to 1400 K in 9 ps and then to 100 K, and relaxed it. r²SCAN at 500 eV (PAW, Γ point, dipole correction) then relaxed it for up to 12 steps, towards 0.12 eV/Å. Atoms tagged 0 stayed where the potentials put them, and those tagged 2 moved as one body. The undoped stacks' and crystalline oxides' values were calculated beforehand in the DFT code, with the same PAW files. A threshold shift is the vacuum step of a blank, which is the same stack with a layer of HfO₂, less this stack's.", "check_against_measurements": "This method missed its check: for six elements, differences between mean shifts were 0.32 V off, where 0.25 was allowed and predicting no change gives 0.44. That supports a large change's direction, and not its size. The other quantities are unchecked. No measured shift was compared for In. No measured shift was compared for Sn.", "limits": "There is no silicon channel, gate metal or fixed charge, and the layer was put at the interface by hand. The potentials have no explicit long-range electrostatics. PET-MAD's energies favour large dipoles more than r²SCAN's do, so it probably exaggerates differences between layers. The slab's free faces can set its gap. The melt's height is fixed by an assumed volume for each oxide, which the added thickness mostly repeats.", "note": "This is one small glass. Its step scatters from glass to glass by 0.6 to 1.2 V, depending on the layer, so only the mean of many is a prediction. A state's shares are as the DFT code divides it among the atoms, and another division would give other shares.", "zero_of_the_shifts": "The blank only adds HfO₂ to HfO₂, which should shift nothing, yet its vacuum step lies 0.26 ± 0.05 V from that of the stack with no layer, for an unknown cause. So the zero of these shifts is unsure by about that much, and those from the blank were mostly more negative than the measured ones. This layer's mean shift is negative from the blank and positive from the stack with no layer, so the calculation doesn't show which way it moves a threshold.", "threshold_shift_of_all_cells_V": {"mean": -0.106, "standard_error": 0.069, "cells": 125, "mean_from_the_stack_with_no_layer": 0.149}, "r2SCAN": {"vacuum_step_hafnia_less_silica_eV": -2.395, "slab_gap_eV": 2.235, "highest_filled_state_shares": {"Si": 0.04, "O": 0.95, "Hf": 0.0, "Sn": 0.0, "In": 0.01}, "lowest_empty_state_shares": {"Si": 0.01, "O": 0.55, "Hf": 0.05, "Sn": 0.13, "In": 0.26}, "threshold_shift_V": 0.6, "largest_force_left_eV_per_angstrom": 0.097, "dopants": {"In": {"effective_coordination_number": 4.68, "oxygen_bond_angstrom": 2.135, "share_of_its_oxygens_on_Si": 0.28, "share_of_its_oxygens_on_Hf": 0.56}, "Sn": {"effective_coordination_number": 5.18, "oxygen_bond_angstrom": 2.044, "share_of_its_oxygens_on_Si": 0.18, "share_of_its_oxygens_on_Hf": 0.53}}, "Si_O_Si_bridges": 44, "oxygens_on_one_Si": 8, "O_O_bonds": 0}, "structure_from_the_learned_potentials": {"cell_angstrom": [10.5, 10.5, 29.0], "elements": "Si O O Si O O Si O O O O O O O O O O O Si Si O Si O O O O Si Si O O Si O O Si Si O Si O Si Si O O O O Si Si O O O O O O O Si Si O O O Si Si Si O O Si O O O Si O O O Si O O O O Hf O O O O Hf O O O O Hf O O O O O O Hf O Hf O O Hf O O O O Hf Hf Hf Hf Hf O Hf Hf Hf Hf O Hf Hf Hf O Hf O O O O Hf O Hf O O O O O O O O O O Hf O O Hf O Hf O O O Sn In In Sn O O O O O In O Sn O O In O O O Sn O O", "tags": "0010011010001101100100001001101110110010011110000110110111001001011101011112112111121122221212222122122211212111212211221112211122121222112221121111111111111111111111", "positions_angstrom": [[9.808, 4.388, 6.206], [6.827, 3.411, 8.0], [8.265, 3.92, 12.273], [0.954, 9.727, 6.654], [6.502, 7.398, 5.658], [4.907, 6.782, 10.143], [2.894, 4.457, 9.392], [2.878, 5.903, 8.562], [8.417, 7.599, 9.995], [0.759, 0.532, 5.668], [5.803, 4.938, 6.21], [9.678, 7.114, 7.662], [5.837, 3.267, 13.083], [5.082, 9.825, 10.3], [9.866, 4.404, 7.821], [3.146, 8.464, 9.221], [9.434, 1.45, 12.203], [4.779, 7.23, 7.495], [6.358, 0.833, 6.642], [8.776, 0.187, 11.341], [8.28, 4.0, 5.812], [10.03, 7.358, 6.098], [0.396, 3.266, 5.713], [7.738, 0.859, 7.54], [6.321, 4.126, 10.499], [0.888, 8.255, 5.972], [6.811, 3.658, 6.404], [6.67, 4.264, 12.054], [6.24, 8.247, 12.108], [4.859, 0.7, 7.358], [10.447, 4.196, 9.295], [3.854, 7.347, 12.493], [4.786, 1.086, 12.188], [3.263, 0.778, 7.792], [5.803, 3.259, 9.243], [2.84, 4.543, 11.063], [3.914, 7.117, 8.838], [10.159, 9.804, 7.676], [5.745, 0.634, 10.954], [6.037, 6.415, 6.853], [4.265, 3.652, 8.819], [10.042, 4.497, 15.758], [5.852, 1.746, 9.801], [1.508, 3.714, 9.052], [2.062, 4.056, 12.44], [0.844, 1.93, 6.518], [7.196, 6.24, 8.012], [6.655, 10.052, 5.661], [10.175, 5.834, 5.532], [2.723, 9.611, 11.502], [10.327, 5.44, 10.25], [2.39, 1.992, 7.081], [0.532, 3.505, 12.272], [3.473, 9.771, 10.105], [7.415, 8.677, 6.055], [6.04, 5.73, 12.418], [9.603, 3.02, 10.108], [3.095, 0.69, 9.401], [9.21, 0.554, 8.187], [8.287, 7.394, 8.43], [9.577, 3.044, 11.722], [6.299, 2.237, 5.797], [8.869, 8.301, 5.41], [5.258, 7.023, 11.716], [10.222, 1.77, 7.718], [4.6, 1.861, 14.819], [7.19, 0.355, 11.571], [4.519, 2.277, 13.228], [7.6, 8.695, 7.697], [9.117, 0.315, 9.782], [2.43, 9.941, 7.322], [2.444, 8.192, 12.267], [5.141, 3.467, 18.61], [0.005, 3.074, 18.511], [6.59, 5.677, 19.807], [6.48, 9.252, 23.578], [4.555, 1.762, 19.475], [2.96, 0.41, 19.955], [2.982, 9.255, 23.58], [1.401, 0.675, 17.84], [1.185, 8.479, 17.989], [6.516, 2.337, 15.735], [2.775, 2.96, 19.441], [4.726, 6.85, 21.576], [7.705, 3.18, 17.345], [1.67, 5.643, 17.777], [4.725, 2.852, 23.152], [9.978, 6.813, 23.537], [1.228, 9.574, 21.767], [2.978, 4.0, 23.59], [7.999, 6.162, 17.565], [6.476, 1.559, 23.523], [2.846, 9.869, 16.134], [2.979, 0.189, 22.047], [1.22, 1.604, 21.567], [6.48, 0.19, 22.05], [4.724, 1.599, 21.566], [3.044, 8.196, 19.628], [9.98, 0.194, 22.053], [9.98, 9.257, 23.585], [5.934, 4.436, 15.951], [4.729, 9.572, 21.761], [8.229, 1.603, 21.571], [4.73, 8.106, 23.157], [1.079, 1.785, 19.49], [6.568, 9.852, 18.2], [1.226, 2.852, 23.157], [3.278, 4.456, 18.232], [6.473, 4.0, 23.58], [1.421, 6.888, 19.34], [6.596, 4.721, 17.904], [10.159, 9.919, 17.93], [8.231, 8.106, 23.157], [4.863, 8.79, 17.922], [6.476, 5.44, 22.056], [2.977, 5.441, 22.062], [8.146, 7.09, 19.407], [7.879, 9.995, 14.45], [1.229, 8.108, 23.162], [9.976, 1.561, 23.527], [10.448, 9.486, 15.807], [1.996, 5.1, 13.672], [6.196, 0.525, 19.735], [9.978, 5.443, 22.063], [8.232, 6.852, 21.575], [4.806, 7.237, 19.472], [6.496, 8.264, 19.756], [4.803, 5.974, 17.802], [8.229, 4.326, 21.77], [8.232, 9.575, 21.764], [9.18, 0.871, 17.015], [2.979, 6.813, 23.533], [0.341, 6.846, 15.599], [2.974, 1.558, 23.518], [1.228, 4.327, 21.775], [6.482, 6.81, 23.527], [1.649, 8.387, 15.514], [6.912, 7.228, 15.036], [4.724, 4.323, 21.765], [8.226, 2.854, 23.157], [9.976, 4.003, 23.589], [3.012, 9.745, 18.206], [4.052, 1.002, 17.722], [1.224, 6.854, 21.579], [8.322, 2.251, 14.95], [1.517, 5.198, 15.606], [9.914, 7.13, 11.297], [8.837, 6.267, 15.424], [9.651, 2.825, 16.742], [1.887, 8.72, 13.678], [0.551, 1.814, 15.335], [1.392, 7.315, 11.494], [9.198, 9.297, 12.068], [10.011, 6.398, 19.77], [5.085, 6.384, 15.541], [8.436, 8.871, 18.28], [9.482, 0.531, 14.898], [6.505, 0.679, 16.744], [2.631, 3.628, 16.425], [2.657, 1.498, 16.006], [3.033, 2.838, 12.985], [3.08, 5.672, 19.911], [10.216, 0.229, 19.818], [7.729, 8.392, 13.334], [3.065, 6.726, 15.646], [8.997, 6.869, 13.323]]}, "structure_after_r2SCAN": {"cell_angstrom": [10.5, 10.5, 29.0], "elements": "Si O O Si O O Si O O O O O O O O O O O Si Si O Si O O O O Si Si O O Si O O Si Si O Si O Si Si O O O O Si Si O O O O O O O Si Si O O O Si Si Si O O Si O O O Si O O O Si O O O O Hf O O O O Hf O O O O Hf O O O O O O Hf O Hf O O Hf O O O O Hf Hf Hf Hf Hf O Hf Hf Hf Hf O Hf Hf Hf O Hf O O O O Hf O Hf O O O O O O O O O O Hf O O Hf O Hf O O O Sn In In Sn O O O O O In O Sn O O In O O O Sn O O", "tags": "0010011010001101100100001001101110110010011110000110110111001001011101011112112111121122221212222122122211212111212211221112211122121222112221121111111111111111111111", "positions_angstrom": [[9.808, 4.388, 6.206], [6.827, 3.411, 8.0], [8.338, 4.021, 12.213], [0.954, 9.727, 6.654], [6.502, 7.398, 5.658], [4.921, 6.805, 10.138], [2.903, 4.459, 9.364], [2.878, 5.903, 8.562], [8.449, 7.587, 9.995], [0.759, 0.532, 5.668], [5.803, 4.938, 6.21], [9.678, 7.114, 7.662], [5.95, 3.324, 13.011], [5.191, 9.874, 10.236], [9.866, 4.404, 7.821], [3.208, 8.501, 9.199], [9.51, 1.52, 12.224], [4.779, 7.23, 7.495], [6.358, 0.833, 6.642], [8.835, 0.274, 11.332], [8.28, 4.0, 5.812], [10.03, 7.358, 6.098], [0.396, 3.266, 5.713], [7.738, 0.859, 7.54], [6.334, 4.216, 10.458], [0.888, 8.255, 5.972], [6.811, 3.658, 6.404], [6.751, 4.356, 11.99], [6.311, 8.32, 12.05], [4.859, 0.7, 7.358], [10.481, 4.203, 9.276], [3.948, 7.403, 12.514], [4.826, 1.152, 12.13], [3.263, 0.778, 7.792], [5.812, 3.3, 9.235], [2.887, 4.588, 11.015], [3.914, 7.117, 8.838], [10.159, 9.804, 7.676], [5.819, 0.678, 10.932], [6.037, 6.415, 6.853], [4.265, 3.652, 8.819], [10.225, 4.729, 15.534], [5.929, 1.804, 9.807], [1.53, 3.696, 9.033], [2.121, 4.15, 12.398], [0.844, 1.93, 6.518], [7.196, 6.24, 8.012], [6.655, 10.052, 5.661], [10.175, 5.834, 5.532], [2.891, 9.651, 11.49], [10.404, 5.442, 10.243], [2.39, 1.992, 7.081], [0.6, 3.568, 12.279], [3.579, 9.802, 10.068], [7.415, 8.677, 6.055], [6.106, 5.802, 12.409], [9.657, 3.038, 10.113], [3.139, 0.716, 9.401], [9.21, 0.554, 8.187], [8.287, 7.394, 8.43], [9.651, 3.126, 11.719], [6.299, 2.237, 5.797], [8.869, 8.301, 5.41], [5.329, 7.092, 11.684], [10.222, 1.77, 7.718], [4.716, 2.016, 14.72], [7.25, 0.428, 11.612], [4.598, 2.372, 13.137], [7.6, 8.695, 7.697], [9.124, 0.384, 9.778], [2.43, 9.941, 7.322], [2.532, 8.228, 12.199], [5.436, 3.881, 18.436], [0.239, 3.393, 18.243], [6.9, 6.064, 19.553], [6.825, 9.704, 23.321], [4.869, 2.144, 19.211], [3.281, 0.816, 19.705], [3.326, 9.707, 23.323], [1.677, 1.052, 17.601], [1.482, 8.836, 17.782], [6.655, 2.634, 15.503], [3.074, 3.379, 19.235], [5.071, 7.301, 21.319], [7.894, 3.521, 17.077], [1.916, 5.966, 17.62], [5.07, 3.304, 22.895], [10.323, 7.265, 23.28], [1.573, 10.026, 21.51], [3.323, 4.452, 23.332], [8.322, 6.466, 17.335], [6.821, 2.011, 23.266], [3.094, 10.151, 15.907], [3.324, 0.641, 21.79], [1.565, 2.056, 21.31], [6.825, 0.642, 21.793], [5.069, 2.051, 21.309], [3.371, 8.596, 19.364], [10.324, 0.646, 21.796], [10.325, 9.709, 23.328], [6.064, 4.706, 15.729], [5.074, 10.024, 21.504], [8.574, 2.055, 21.314], [5.075, 8.558, 22.9], [1.397, 2.2, 19.235], [6.979, 10.228, 17.996], [1.571, 3.304, 22.9], [3.578, 4.838, 18.003], [6.818, 4.452, 23.323], [1.74, 7.27, 19.124], [6.844, 5.1, 17.645], [10.472, 10.284, 17.748], [8.576, 8.558, 22.9], [5.221, 9.251, 17.738], [6.821, 5.892, 21.799], [3.322, 5.893, 21.805], [8.49, 7.419, 19.163], [8.097, 10.078, 14.398], [1.574, 8.56, 22.905], [10.321, 2.013, 23.27], [10.703, 9.835, 15.648], [2.09, 5.264, 13.554], [6.537, 0.934, 19.48], [10.323, 5.895, 21.806], [8.576, 7.304, 21.318], [5.14, 7.657, 19.21], [6.861, 8.636, 19.512], [5.099, 6.38, 17.538], [8.574, 4.778, 21.513], [8.577, 10.026, 21.507], [9.322, 1.129, 16.861], [3.324, 7.265, 23.276], [0.503, 7.126, 15.562], [3.319, 2.01, 23.261], [1.572, 4.779, 21.518], [6.826, 7.262, 23.27], [1.841, 8.652, 15.412], [7.053, 7.439, 14.886], [5.069, 4.775, 21.508], [8.571, 3.306, 22.9], [10.321, 4.455, 23.332], [3.349, 10.139, 17.948], [4.262, 1.458, 17.472], [1.569, 7.306, 21.322], [8.46, 2.451, 14.732], [1.669, 5.476, 15.484], [10.036, 7.189, 11.206], [9.042, 6.496, 15.27], [9.809, 3.074, 16.524], [1.864, 8.787, 13.54], [0.677, 2.079, 15.141], [1.528, 7.369, 11.342], [9.304, 9.378, 11.988], [10.344, 6.704, 19.579], [5.209, 6.598, 15.213], [8.824, 9.16, 18.083], [9.623, 0.765, 14.699], [6.682, 1.03, 16.559], [2.844, 3.959, 16.252], [2.787, 1.821, 15.78], [3.106, 2.943, 12.959], [3.43, 6.096, 19.661], [10.544, 0.643, 19.6], [7.837, 8.516, 13.232], [3.222, 6.974, 15.465], [9.114, 6.977, 13.198]]}, "run_times": ["melt and quench of 2 cells with the learned potential PET-MAD, 64 runs (166 atoms): 2,500 to 6,075 s each on 4 vCPUs (AMD EPYC, Intel Xeon).", "r²SCAN relaxation, 127 runs (166 atoms): 131 to 1,155 s each on 16 vCPUs (AMD EPYC, Intel Xeon).", "HSE06 single point, 4 runs (166 atoms): 437 to 1,219 s each on 16 vCPUs (AMD EPYC, Intel Xeon)."]}